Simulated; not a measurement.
{"formula": "K2BiMoO4(PO4)", "space_group": "Ibca", "property": "spin–orbit splittings at the band edges", "method": {"name": "r²SCAN with spin–orbit coupling", "program": "dft", "known_error": "In our tests on 11 semiconductors with no atom heavier than tellurium, r²SCAN's split-off energies were typically 5% under the measured ones (in Carrier and Wei, arXiv:cond-mat/0403409), while its gaps are usually too narrow, and its spin splittings have had only one test against measurement (Sakano et al., arXiv:1205.3005)."}, "notes": ["The bands, and so the gap, were made self-consistent with spin–orbit coupling, with no atom moved.", "The crystal has an inversion, which with time reversal keeps every level twofold, so no band's spins are split.", "Coordinates of k are in the reciprocal axes of the conventional cell.", "The remaining notes are on the crystal's structure and ground state.", "With spin–orbit coupling a gap in r²SCAN is usually too narrow, so it needn't be nearer the real one than the gap without."], "caution": "The crystal's structure or ground state is in some doubt; see the notes after the results.", "values": {"r²SCAN_gap_without_the_coupling_eV": 3.89, "r²SCAN_gap_with_the_coupling_eV": 3.63, "valence_top_at": "near k = (0.44, 0, 0.06)", "conduction_bottom_at": "zone-boundary point k = (0, 0, 1)", "valence_spin_splitting_meV": 0, "valence_spin_splitting_coefficient_α_eV_Å": 0, "conduction_spin_splitting_meV": 0, "conduction_spin_splitting_coefficient_α_eV_Å": 0}, "structure": {"cell": {"a": 7.055, "b": 12.471, "c": 19.731}, "sites": [["K", "16f", 0.0329, 0.08, 0.1553], ["Bi", "8d", 0.25, 0.3292, 0], ["Mo", "8e", 0, 0.25, 0.3317], ["P", "8d", 0.25, 0.0724, 0], ["O", "16f", 0.0582, 0.1384, 0.7818], ["O", "16f", 0.0811, 0.15, 0.0114], ["O", "16f", 0.2032, 0.2188, 0.3825], ["O", "16f", 0.2227, 0.0005, 0.5619]], "relaxed_in": "r²SCAN", "starting_structure": "a calculated one from the Materials Project"}, "ground_state": {"method": "r²SCAN", "program": "dft", "energy_above_hull_meV_per_atom": 0, "magnetic_order": "none"}, "notes_on_the_results": {"notes": ["Without the coupling, the conduction edge at the zone-boundary point k = (0, 0, 1) has three levels within 346 meV. With it, the second pair of levels there lies 196 meV higher than the first, and the third 554 meV higher. The closest fit to one threefold level has a split-off energy of 374 meV, with the reverse of the coupling's sign in p orbitals. That doesn't count as a value, since levels so far apart may be unrelated, and fit by chance.", "Without the coupling, the valence edge isn't a threefold level that lies clear of the other bands, so it gets no split-off energy.", "The remaining notes are on the crystal's structure and ground state.", "The ground state's band edges weren't searched for again with spin–orbit coupling, so its gap with that may be too wide.", "Without spin–orbit coupling, a wide gap in r²SCAN of an oxide of Bi is typically within about 10% of the measured edge of absorption."]}, "run_times": {"this_property": ["r²SCAN+SOC single point with band energies (52 atoms, 16 k-points, with a search for the band edges over many further k-points): 2.1 min on 16 vCPUs (Intel Xeon)."]}}